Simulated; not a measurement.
{"material": "amorphous SiO₂/largely crystalline HfO₂ with an oxide layer of 50% Nb and 50% Ta", "family": "dipole layers between amorphous silica and largely crystalline hafnia", "design": {"dopant": "Nb", "codopant": "Ta", "share": 50}, "added_cations_1e14_per_cm2": {"Nb": 3.63, "Ta": 3.63}, "method": "Learned potentials made this structure. NEP89 quenched the two films, and PET-MAD relaxed them, and then, with every mass set to 25 u, melted the middle of the stack at 5000 K, held it at 3200 K for 4.5 ps, cooled it to 1400 K in 9 ps and then to 100 K, and relaxed it. r²SCAN at 500 eV (PAW, Γ point, dipole correction) then relaxed it for up to 12 steps, towards 0.12 eV/Å. Atoms tagged 0 stayed where the potentials put them, and those tagged 2 moved as one body. The undoped stacks' and crystalline oxides' values were calculated beforehand in the DFT code, with the same PAW files. A threshold shift is the vacuum step of a blank, which is the same stack with a layer of HfO₂, less this stack's.", "check_against_measurements": "This method missed its check: for six elements, differences between mean shifts were 0.32 V off, where 0.25 was allowed and predicting no change gives 0.44. That supports a large change's direction, and not its size. The other quantities are unchecked. No measured shift was compared for Nb.", "limits": "There is no silicon channel, gate metal or fixed charge, and the layer was put at the interface by hand. The potentials have no explicit long-range electrostatics. PET-MAD's energies favour large dipoles more than r²SCAN's do, so it probably exaggerates differences between layers. The slab's free faces can set its gap. The melt's height is fixed by an assumed volume for each oxide, which the added thickness mostly repeats.", "note": "This is one small glass. Its step scatters from glass to glass by 0.6 to 1.2 V, depending on the layer, so only the mean of many is a prediction. A state's shares are as the DFT code divides it among the atoms, and another division would give other shares.", "zero_of_the_shifts": "The blank only adds HfO₂ to HfO₂, which should shift nothing, yet its vacuum step lies 0.26 ± 0.05 V from that of the stack with no layer, for an unknown cause. So the zero of these shifts is unsure by about that much, and those from the blank were mostly more negative than the measured ones. This layer's mean shift is negative from the blank and positive from the stack with no layer, so the calculation doesn't show which way it moves a threshold.", "threshold_shift_of_all_cells_V": {"mean": -0.201, "standard_error": 0.067, "cells": 128, "mean_from_the_stack_with_no_layer": 0.063}, "r2SCAN": {"vacuum_step_hafnia_less_silica_eV": -2.923, "slab_gap_eV": 2.434, "highest_filled_state_shares": {"O": 0.95, "Si": 0.05, "Hf": 0.0, "Ta": 0.0, "Nb": 0.0}, "lowest_empty_state_shares": {"O": 0.33, "Si": 0.01, "Hf": 0.02, "Ta": 0.13, "Nb": 0.51}, "threshold_shift_V": 1.821, "largest_force_left_eV_per_angstrom": 0.112, "dopants": {"Nb": {"effective_coordination_number": 4.7, "oxygen_bond_angstrom": 1.924, "share_of_its_oxygens_on_Si": 0.45, "share_of_its_oxygens_on_Hf": 0.3}, "Ta": {"effective_coordination_number": 5.15, "oxygen_bond_angstrom": 1.945, "share_of_its_oxygens_on_Si": 0.2, "share_of_its_oxygens_on_Hf": 0.6}}, "Si_O_Si_bridges": 41, "oxygens_on_one_Si": 15, "O_O_bonds": 0}, "structure_from_the_learned_potentials": {"cell_angstrom": [10.5, 10.5, 30.0], "elements": "O Si O Si O O Si Si O Si O Si O O O O Si O O O O Si Si O O O Si O O O O O Si O O O O Si O O O O Si O O Si Si Si O O O Si O O Si O O O O O O Si Si O O O O O Si Si Si Si O O O O O Hf O Hf O Hf O O O O Hf O O O Hf O O O Hf Hf O O O O O Hf O O O Hf O O O O O Hf Hf Hf Hf Hf Hf O O Hf O O O O Hf Hf O Hf O O Hf O Hf O O O O Hf Hf Hf O O O O O O Ta O Nb O Nb Nb Ta O O O Ta O O O O O O O O O O O O Nb Ta O", "tags": "1100011110000011101010000110011010101000100101000000110010011111111111001212111211112212122112111112212212221221121221222122121222221111221212111111111111111111111111111111", "positions_angstrom": [[9.42, 6.222, 12.43], [7.81, 0.13, 12.728], [5.775, 4.204, 5.68], [0.482, 7.724, 6.323], [7.397, 4.171, 7.69], [2.664, 3.662, 10.108], [5.907, 0.971, 10.349], [2.064, 9.486, 12.434], [5.547, 3.694, 13.069], [7.151, 4.893, 6.243], [1.87, 5.605, 8.559], [2.647, 4.184, 8.569], [4.549, 8.046, 6.581], [10.038, 4.964, 7.555], [6.709, 2.342, 9.717], [2.952, 8.386, 13.242], [5.78, 7.139, 9.995], [0.224, 9.252, 5.779], [5.651, 6.0, 11.152], [6.677, 8.81, 7.694], [4.742, 1.924, 11.177], [1.114, 0.074, 6.232], [10.056, 5.0, 5.924], [2.691, 8.866, 8.484], [0.391, 0.531, 7.6], [1.099, 4.752, 11.911], [1.955, 3.403, 11.548], [0.072, 7.45, 7.899], [1.223, 1.496, 5.45], [10.121, 5.87, 10.023], [0.901, 2.176, 11.603], [8.544, 4.627, 5.419], [3.646, 9.442, 9.752], [0.797, 4.043, 5.443], [3.068, 3.14, 12.69], [3.434, 2.932, 5.735], [6.992, 10.383, 9.709], [5.918, 7.465, 7.212], [4.088, 4.281, 7.834], [10.306, 6.548, 5.441], [1.881, 0.212, 13.506], [8.363, 1.619, 7.785], [0.286, 5.98, 8.579], [0.699, 1.637, 16.094], [2.669, 10.062, 6.285], [2.559, 7.089, 14.142], [9.507, 0.617, 8.407], [7.537, 9.067, 9.04], [5.611, 6.534, 8.505], [2.092, 7.518, 6.271], [8.942, 9.605, 8.512], [4.738, 3.371, 6.637], [9.303, 3.652, 11.286], [9.756, 1.276, 9.883], [7.131, 2.637, 8.175], [1.788, 3.089, 7.697], [3.567, 5.933, 13.521], [5.706, 2.26, 7.408], [6.842, 6.506, 6.275], [8.868, 7.662, 14.906], [4.598, 0.199, 9.486], [9.806, 2.064, 11.28], [0.434, 2.897, 17.114], [7.292, 7.782, 10.028], [0.205, 9.257, 14.902], [6.448, 1.558, 16.254], [4.587, 8.191, 10.271], [2.674, 9.829, 11.005], [4.536, 2.431, 12.647], [10.077, 5.088, 11.438], [1.808, 2.898, 6.059], [3.081, 8.616, 6.919], [2.019, 0.224, 20.869], [2.021, 9.042, 24.577], [7.158, 8.281, 18.965], [5.521, 9.04, 24.573], [1.564, 4.028, 17.062], [0.276, 6.789, 20.403], [9.041, 7.975, 20.658], [3.772, 2.642, 24.139], [0.232, 0.039, 19.085], [3.75, 1.617, 20.445], [5.552, 0.232, 20.86], [9.213, 6.554, 17.01], [3.774, 4.112, 22.748], [7.273, 4.111, 22.757], [5.442, 4.204, 19.166], [2.03, 6.599, 24.521], [9.323, 3.322, 17.208], [0.271, 4.115, 22.76], [7.271, 2.638, 24.143], [2.047, 8.004, 20.399], [7.305, 5.42, 19.019], [9.021, 6.598, 24.528], [3.749, 6.82, 20.399], [0.346, 1.517, 20.476], [0.62, 8.788, 12.161], [5.498, 5.539, 20.86], [2.062, 5.52, 20.876], [2.025, 3.791, 24.569], [7.275, 1.386, 22.557], [1.966, 9.466, 19.026], [3.78, 6.64, 22.563], [0.264, 1.389, 22.562], [7.21, 0.219, 19.019], [5.524, 5.229, 23.045], [0.269, 9.36, 22.763], [7.274, 6.638, 22.566], [9.092, 2.765, 20.539], [3.77, 9.36, 22.756], [9.019, 3.789, 24.577], [8.998, 4.279, 19.241], [2.118, 4.145, 19.099], [3.773, 7.891, 24.15], [7.671, 6.264, 15.74], [0.271, 7.894, 24.156], [9.021, 5.23, 23.053], [2.031, 2.776, 20.699], [5.522, 1.346, 24.509], [7.271, 7.89, 24.153], [3.77, 1.385, 22.557], [8.98, 0.252, 20.91], [7.273, 9.358, 22.758], [5.523, 6.596, 24.522], [8.95, 9.432, 19.259], [0.27, 2.642, 24.147], [7.299, 2.927, 18.735], [5.522, 10.474, 23.04], [0.273, 6.641, 22.571], [9.019, 9.042, 24.581], [2.02, 10.478, 23.046], [5.519, 3.788, 24.569], [7.238, 6.865, 20.451], [5.521, 9.707, 17.201], [0.974, 6.87, 14.135], [8.999, 5.507, 20.921], [2.019, 1.35, 24.513], [9.02, 10.478, 23.046], [7.298, 1.635, 20.464], [2.024, 5.231, 23.047], [3.781, 0.063, 19.071], [9.017, 1.347, 24.52], [3.768, 5.456, 18.913], [5.379, 8.107, 20.583], [5.771, 4.126, 17.121], [5.99, 6.834, 16.683], [4.633, 8.047, 16.563], [6.51, 6.326, 13.962], [5.496, 0.241, 15.164], [8.993, 9.422, 17.152], [9.859, 7.904, 13.238], [10.154, 8.21, 16.575], [5.577, 9.545, 19.214], [8.528, 9.145, 12.629], [8.994, 1.24, 12.433], [1.478, 9.322, 16.962], [7.249, 3.127, 16.737], [3.416, 0.229, 15.8], [3.112, 7.303, 15.68], [0.163, 8.038, 18.662], [5.574, 2.762, 20.644], [6.506, 0.503, 11.893], [3.801, 2.928, 18.873], [7.785, 4.325, 15.382], [0.611, 2.552, 18.717], [5.184, 8.886, 14.906], [0.268, 5.24, 19.1], [7.17, 0.142, 14.257], [4.734, 1.364, 13.864], [5.296, 5.523, 12.927], [1.617, 0.104, 15.41], [3.948, 8.143, 18.446]]}, "structure_after_r2SCAN": {"cell_angstrom": [10.5, 10.5, 30.0], "elements": "O Si O Si O O Si Si O Si O Si O O O O Si O O O O Si Si O O O Si O O O O O Si O O O O Si O O O O Si O O Si Si Si O O O Si O O Si O O O O O O Si Si O O O O O Si Si Si Si O O O O O Hf O Hf O Hf O O O O Hf O O O Hf O O O Hf Hf O O O O O Hf O O O Hf O O O O O Hf Hf Hf Hf Hf Hf O O Hf O O O O Hf Hf O Hf O O Hf O Hf O O O O Hf Hf Hf O O O O O O Ta O Nb O Nb Nb Ta O O O Ta O O O O O O O O O O O O Nb Ta O", "tags": "1100011110000011101010000110011010101000100101000000110010011111111111001212111211112212122112111112212212221221121221222122121222221111221212111111111111111111111111111111", "positions_angstrom": [[9.4, 6.212, 12.419], [7.816, 0.139, 12.69], [5.775, 4.204, 5.68], [0.482, 7.724, 6.323], [7.397, 4.171, 7.69], [2.668, 3.668, 10.111], [5.9, 0.979, 10.331], [2.056, 9.505, 12.389], [5.562, 3.708, 13.073], [7.151, 4.893, 6.243], [1.87, 5.605, 8.559], [2.647, 4.184, 8.569], [4.549, 8.046, 6.581], [10.038, 4.964, 7.555], [6.716, 2.344, 9.719], [2.937, 8.409, 13.208], [5.773, 7.158, 9.982], [0.224, 9.252, 5.779], [5.615, 6.011, 11.133], [6.677, 8.81, 7.694], [4.746, 1.939, 11.17], [1.114, 0.074, 6.232], [10.056, 5.0, 5.924], [2.691, 8.866, 8.484], [0.391, 0.531, 7.6], [1.089, 4.758, 11.916], [1.952, 3.418, 11.543], [0.072, 7.45, 7.899], [1.223, 1.496, 5.45], [10.12, 5.869, 10.022], [0.904, 2.186, 11.597], [8.544, 4.627, 5.419], [3.65, 9.459, 9.726], [0.797, 4.043, 5.443], [3.071, 3.165, 12.685], [3.434, 2.932, 5.735], [6.982, 10.381, 9.702], [5.918, 7.465, 7.212], [4.088, 4.281, 7.834], [10.306, 6.548, 5.441], [1.881, 0.242, 13.452], [8.363, 1.619, 7.785], [0.286, 5.98, 8.579], [0.733, 1.705, 16.032], [2.669, 10.062, 6.285], [2.543, 7.106, 14.096], [9.507, 0.617, 8.407], [7.537, 9.067, 9.04], [5.611, 6.534, 8.505], [2.092, 7.518, 6.271], [8.942, 9.605, 8.512], [4.738, 3.371, 6.637], [9.296, 3.652, 11.286], [9.758, 1.271, 9.885], [7.131, 2.637, 8.175], [1.788, 3.089, 7.697], [3.545, 5.945, 13.481], [5.706, 2.26, 7.408], [6.842, 6.506, 6.275], [8.854, 7.735, 14.863], [4.595, 0.222, 9.47], [9.81, 2.071, 11.271], [0.443, 2.98, 17.022], [7.288, 7.786, 10.034], [0.218, 9.29, 14.845], [6.44, 1.631, 16.198], [4.592, 8.218, 10.262], [2.674, 9.857, 10.973], [4.54, 2.463, 12.628], [10.073, 5.082, 11.427], [1.808, 2.898, 6.059], [3.081, 8.616, 6.919], [2.025, 0.322, 20.794], [2.023, 9.146, 24.497], [7.168, 8.369, 18.908], [5.524, 9.144, 24.493], [1.573, 4.115, 16.985], [0.279, 6.874, 20.325], [9.045, 8.068, 20.602], [3.774, 2.747, 24.059], [0.235, 0.121, 19.022], [3.751, 1.71, 20.362], [5.55, 0.327, 20.785], [9.18, 6.625, 16.972], [3.776, 4.216, 22.668], [7.276, 4.215, 22.677], [5.445, 4.291, 19.081], [2.032, 6.703, 24.441], [9.335, 3.404, 17.118], [0.273, 4.219, 22.68], [7.273, 2.742, 24.063], [2.045, 8.096, 20.333], [7.312, 5.504, 18.944], [9.023, 6.702, 24.448], [3.751, 6.913, 20.31], [0.346, 1.614, 20.39], [0.615, 8.797, 12.119], [5.501, 5.634, 20.779], [2.071, 5.614, 20.797], [2.027, 3.895, 24.489], [7.278, 1.49, 22.477], [1.971, 9.546, 18.957], [3.782, 6.744, 22.483], [0.266, 1.493, 22.482], [7.209, 0.308, 18.947], [5.526, 5.334, 22.965], [0.271, 9.465, 22.683], [7.277, 6.743, 22.486], [9.103, 2.862, 20.462], [3.772, 9.464, 22.676], [9.022, 3.894, 24.497], [9.004, 4.367, 19.15], [2.126, 4.23, 19.003], [3.775, 7.996, 24.07], [7.64, 6.345, 15.674], [0.273, 7.998, 24.076], [9.024, 5.334, 22.973], [2.027, 2.873, 20.615], [5.525, 1.45, 24.429], [7.274, 7.995, 24.073], [3.773, 1.49, 22.477], [8.977, 0.348, 20.832], [7.276, 9.462, 22.678], [5.525, 6.7, 24.442], [8.953, 9.513, 19.192], [0.272, 2.746, 24.067], [7.32, 3.006, 18.657], [5.525, 10.578, 22.96], [0.276, 6.745, 22.491], [9.022, 9.146, 24.501], [2.022, 10.582, 22.966], [5.521, 3.892, 24.49], [7.245, 6.951, 20.371], [5.534, 9.769, 17.143], [0.953, 6.899, 14.102], [9.0, 5.596, 20.838], [2.022, 1.454, 24.434], [9.022, 10.582, 22.966], [7.306, 1.728, 20.378], [2.027, 5.335, 22.967], [3.781, 0.161, 18.998], [9.02, 1.452, 24.44], [3.775, 5.541, 18.833], [5.38, 8.202, 20.52], [5.777, 4.204, 17.049], [5.966, 6.911, 16.653], [4.611, 8.118, 16.486], [6.479, 6.396, 13.915], [5.527, 0.275, 15.115], [8.996, 9.51, 17.085], [9.852, 7.903, 13.179], [10.131, 8.272, 16.511], [5.576, 9.628, 19.141], [8.523, 9.153, 12.59], [8.998, 1.249, 12.428], [1.455, 9.377, 16.916], [7.254, 3.201, 16.652], [3.419, 0.161, 15.737], [3.099, 7.326, 15.632], [0.151, 8.112, 18.611], [5.583, 2.855, 20.563], [6.497, 0.495, 11.879], [3.809, 3.01, 18.793], [7.785, 4.414, 15.313], [0.614, 2.633, 18.628], [5.21, 8.907, 14.846], [0.276, 5.324, 19.032], [7.192, 0.154, 14.233], [4.729, 1.382, 13.843], [5.28, 5.534, 12.899], [1.616, 0.14, 15.346], [3.942, 8.23, 18.404]]}, "run_times": ["melt and quench of 2 cells with the learned potential PET-MAD, 64 runs (172 atoms): 2,566 to 5,999 s each on 4 vCPUs (AMD EPYC, Intel Xeon).", "r²SCAN relaxation, 128 runs (172 atoms): 135 to 1,030 s each on 16 vCPUs (AMD EPYC, Intel Xeon).", "HSE06 single point, 4 runs (172 atoms): 442 to 1,088 s each on 16 vCPUs (AMD EPYC, Intel Xeon)."]}